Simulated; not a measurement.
{"formula": "Cr2O3", "space_group": "Pbcn", "property": "Bader charges", "method": {"name": "r²SCAN+U (U = 1 eV on Cr), with Bader's analysis of the density", "program": "our DFT code", "known_error": "In our tests on over 100 crystals, our DFT code's and VASP's mean charges of an element differed by 0.01 e in the median, and by about 0.3 e at most, in perchlorates, where our DFT code's match a calculation with all the electrons."}, "notes": ["A Bader charge is not an oxidation state: in a salt it's usually smaller, and in an alloy it also counts how the atoms share the space.", "Our own script averages the atoms' charges, and gives any maximum of the density on a bond between two like atoms of a non-metal or metalloid to those atoms.", "The remaining notes are on the crystal's structure and ground state.", "In our tests on oxides, the gap in r²SCAN with a U missed measured ones by 0.5 eV on average, and was about as often too wide as too narrow.", "r²SCAN+U can choose the wrong magnetic order, or give one to a crystal that really has none."], "structure": {"cell": {"a": 7.188, "b": 5.031, "c": 5.207}, "sites": [["Cr", "8d", 0.1048, 0.2497, 0.0355], ["O", "4c", 0, 0.5524, 0.25], ["O", "8d", 0.152, 0.1083, 0.3952]], "relaxed_in": "r²SCAN+U (U = 1 eV on Cr)", "starting_structure": "a calculated one from the Alexandria database"}, "values": {"mean_charges_e": {"Cr": 1.86, "O": -1.24}, "mean_basin_volumes_Å3": {"Cr": 7.8, "O": 10.5}}, "ground_state": {"method": "r²SCAN+U", "program": "our DFT code", "energy_above_hull_meV_per_atom": 50, "magnetic_order": "antiferromagnetic"}, "notes_on_the_results": {"notes": ["The remaining notes are on the crystal's structure and ground state.", "The crystal lies 50 meV per atom above another structure of this formula, a measured one (COD 9015000) in space group R-3c."]}, "run_times": {"this_property": ["Our DFT code, r²SCAN+U single point with Bader charges (20 atoms, 200 k-points, spin-polarised): 83 s on 16 vCPUs (Intel Xeon)."]}}